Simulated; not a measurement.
{"formula": "NiSi64", "space_group": "P-43m", "property": "surface energy and band edges", "of": {"face": "(1 1 0)", "terminations": ["NiSi16, with 16 Si at 1.93 Å beneath it as cut", "16 Si, with 16 Si at 1.92 Å and 16 Si at 3.85 Å beneath it as cut"]}, "method": {"name": "r²SCAN on a slab, with HSE06 for the band edges that are marked so", "program": "dft", "known_error": "In our tests on ten faces, ionisation energies were on average 0.4 eV off in HSE06 and 0.8 in r²SCAN, and up to 1.1 and 1.7 too low (MgO), and seven faces' affinities 0.3 and 0.4 eV off on average, and up to 0.9 and 1.2; the surface energy is untested."}, "notes": ["The slab has no spin, so any moment that Ni would take up at the face is left out.", "The band edges given are the crystal's own.", "Broken Si–Si bonds may be left dangling, and a face that rebonds can have a far lower energy and other band edges.", "The surface stress is rough: in our test on one face of a metal, it went from 0.8 to 1.9 N/m with the mesh and the thickness.", "The cut breaks 9.5 Si–Si (2.35 to 2.36 Å) and 1.8 Ni–Si (2.39 to 2.71 Å) bonds per nm², for the two new faces together.", "The slab's two sides differ, so its energy and stress are their means, and any pair of numbers is in the order of the terminations.", "The slab is bare and stoichiometric. A learned potential (PET-OMat) chose its cut and starting positions, from which r²SCAN relaxed it, with its middle held. A reconstruction may have been missed.", "The remaining notes are on the crystal's structure and ground state.", "In an intermetallic compound, boride, carbide or silicide of a transition metal, the gap in r²SCAN can be too wide as well as too narrow."], "caution": "Some of these results are doubtful; see the notes after them.", "values": {"mean_surface_energy_J_per_m2": 1.64, "ionisation_energy_eV": [5.0, 5.29], "electron_affinity_eV": [4.46, 4.75], "ionisation_energy_hse06_eV": [5.14, 5.54], "electron_affinity_hse06_eV": [4.15, 4.55], "work_function_eV": [4.88, 5.17], "mean_tensile_surface_stress_averaged_over_directions_N_per_m": 0.7, "outer_atoms_move_out_from_slab_middle_A": [{"Ni": -0.57, "Si": {"least": -0.54, "greatest": 0.61}}, {"Si": {"least": -0.53, "greatest": 0.21}}]}, "structure": {"cell": {"a": 10.888}, "sites": [["Ni", "1a", 0, 0, 0], ["Si", "4e", 0.1268, 0.1268, 0.1268], ["Si", "4e", 0.2513, 0.2513, 0.2513], ["Si", "4e", 0.625, 0.625, 0.625], ["Si", "4e", 0.7499, 0.7499, 0.7499], ["Si", "6f", 0.2493, 0, 0], ["Si", "6g", 0.2501, 0.5, 0.5], ["Si", "12h", 0.2496, 0.5, 0], ["Si", "12i", 0.125, 0.125, 0.6256], ["Si", "12i", 0.3753, 0.3753, 0.1247]], "relaxed_in": "r²SCAN", "starting_structure": "a calculated one from the Open Quantum Materials Database", "slab": {"atoms": 195, "thickness_A": 23.1, "surface_cell": {"a": 10.89, "b": 15.4, "gamma": 90.0}}}, "ground_state": {"method": "r²SCAN", "program": "dft", "energy_above_hull_meV_per_atom": 30, "magnetic_order": "none"}, "notes_on_the_results": {"notes": ["The slab has no gap, because its faces have states of their own or charge passes between them. Moments or a larger reconstruction could open a gap and lower the energy.", "HSE06 was run on a mesh that is coarse for a slab with no gap, so its band edges are less sure.", "Another cut of this face, which the learned potential puts about as low or lower, wasn't calculated to the end or failed a check."]}, "run_times": {"this_property": ["The learned potential PET-OMat, first guess at the structure, which DFT may not use (65 atoms): 10 s on 4 vCPUs (Intel Xeon).", "The learned potential PET-OMat, screening and relaxations of candidate slabs, 5 runs: from 14 s (at most 128 atoms) to 6.9 min (at most 200 atoms, 6 faces) on 16 vCPUs, summing to 13 min.", "r²SCAN single point, 35 runs: from 21 s (65 atoms, 4 k-points, cell with vacuum) to 11 min (195 atoms, 20 k-points, cell with vacuum) on 16 vCPUs (Intel Xeon), summing to 1.9 h.", "r²SCAN relaxation in a fixed cell, 18 runs (cell with vacuum): from 64 s (65 atoms, 9 k-points, 7 steps) to 15 min (195 atoms, 12 k-points, 7 steps) on 16 vCPUs (Intel Xeon), summing to 83 min.", "HSE06 single point (65 atoms, 4 k-points): 15 s on 32 vCPUs (AMD EPYC).", "r²SCAN single point with band energies, 3 runs: from 18 s (65 atoms, 3×3×3 k-mesh, bands at 1 k-point) to 10 min (195 atoms, 20 k-points, bands at 12 k-points, cell with vacuum) on 16 vCPUs (Intel Xeon), summing to 18 min.", "HSE06 single point, 5 runs (4 k-points, cell with vacuum): from 2.6 min (65 atoms) to 12 min (130 atoms) on 16 vCPUs (Intel Xeon), summing to 36 min.", "Together these used 70 vCPU-hours.", "These runs were for 6 cuts of its faces together."]}}